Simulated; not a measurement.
{"formula": "C11H12Cl2", "space_group": "P-1", "property": "refractive index and optical absorption", "method": {"name": "r²SCAN+rVV10 by independent particles, moved to HSE06's gap, without excitons, local fields, phonons or spin–orbit coupling", "program": "dft", "known_error": "In our tests on three crystals of molecules or rare-gas atoms the refractive index was 6 to 9% too high, partly because their relaxed cells are denser than the measured ones."}, "notes": ["The onsets rest on HSE06's gap, which is too narrow in such crystals, and leave out excitons, which lower a real edge and so take back much of that error, or reverse it. In our two tests, that gap lay 0.3 and 0.4 eV above the measured edge of absorption.", "Coordinates of k are in the reciprocal axes of the conventional cell.", "The remaining notes are on the crystal's structure and ground state.", "In a crystal of molecules, the gap in r²SCAN+rVV10 was typically 35 to 45% narrower than by G₀W₀ in our tests."], "structure": {"cell": {"a": 6.572, "b": 8.931, "c": 9.368, "alpha": 94.99, "beta": 106.88, "gamma": 102.8}, "sites": [["C", "2i", 0.0012, 0.224, -0.004], ["C", "2i", 0.2051, 0.3097, 0.1215], ["C", "2i", 0.2158, 0.2879, 0.9678], ["C", "2i", 0.2138, 0.023, 0.3816], ["C", "2i", 0.2301, 0.6597, 0.5673], ["C", "2i", 0.2683, 0.4405, 0.2502], ["C", "2i", 0.2721, 0.1567, 0.5117], ["C", "2i", 0.2732, 0.7921, 0.6953], ["C", "2i", 0.3371, 0.2936, 0.2715], ["C", "2i", 0.3409, 0.1803, 0.3769], ["C", "2i", 0.4568, 0.7484, 0.6558], ["H", "2i", 0.0579, 0.9011, 0.0154], ["H", "2i", 0.0433, -0.0175, 0.3106], ["H", "2i", 0.1254, 0.7152, 0.0425], ["H", "2i", 0.1375, 0.459, 0.2925], ["H", "2i", 0.1399, 0.2048, 0.5252], ["H", "2i", 0.1627, 0.6801, 0.4526], ["H", "2i", 0.1758, 0.5413, 0.5854], ["H", "2i", 0.2348, 0.8988, 0.6633], ["H", "2i", 0.2451, 0.7632, 0.7991], ["H", "2i", 0.3015, 0.9331, 0.4004], ["H", "2i", 0.3926, 0.5443, 0.2521], ["H", "2i", 0.3965, 0.1547, 0.6164], ["Cl", "2i", 0.2357, 0.4457, 0.8669], ["Cl", "2i", 0.3602, 0.1548, 0.9227]], "relaxed_in": "r²SCAN+rVV10", "starting_structure": "a measured one from the Crystallography Open Database"}, "values": {"refractive_index_at_long_wavelengths": 1.66, "electronic_permittivity": 2.77, "refractive_index_at_589_nm": 1.68, "refractive_index_at_589_nm_by_polarisation": {"at 59° from b": 1.65, "at 31° from a": 1.68, "at 41° from c": 1.71}, "birefringence_at_long_wavelengths": 0.053, "birefringence_at_589_nm": 0.057, "abbe_number": 53, "onset_of_direct_absorption_at_1_per_μm_eV": 6.17, "onset_above_band_gap_eV": 0.16, "onset_of_direct_absorption_at_10_per_μm_eV": 6.94, "direct_absorption_at_589_nm_per_μm": 0, "efficiency_of_an_ideal_solar_cell_0.5_μm_thick_by_direct_absorption_percent": 0.0}, "ground_state": {"method": "r²SCAN+rVV10", "program": "dft", "energy_above_hull_meV_per_atom": 349, "magnetic_order": "none"}, "notes_on_the_results": {"notes": ["Every transition is moved up by 1.17 eV, which makes the least direct gap 6.04 eV, as in HSE06. The band gap in HSE06 is 6.01 eV, and without phonons nothing is absorbed between the two.", "The transition across r²SCAN+rVV10's least direct gap, at a point near k = (0.31, 0.35, −0.23), is weak: its Kane energy 2|p|²/m is 0.01 eV, as a mean over polarisations. The first transition at that point whose mean Kane energy is 1 eV or more lies 2.02 eV higher.", "Some polarisation reaches 1 per μm at 6.14 eV, and at 6.40 eV all of them do, a spread of 0.26 eV. The first polarisation lies at 28° from c and the last at 45° from a, 70° apart.", "Up to 13 eV, the mean ε₂, smoothed by 0.1 eV, has peaks of 2.9 at 9.0 eV and 3.6 at 10.6 eV.", "The remaining notes are on the crystal's structure and ground state.", "Its volume ends 6% smaller than in the measured structure from which it began. The calculation leaves out thermal and zero-point expansion."]}, "run_times": {"this_property": ["HSE06 single point with band energies (50 atoms, 12 k-points, bands at 8 k-points): 41 s on 16 vCPUs (Intel Xeon).", "r²SCAN+rVV10 single point with independent-particle optics (50 atoms, 45 k-points, 192 bands, k·p interpolation between the k-points): 37 s on 16 vCPUs (Intel Xeon).", "r²SCAN+rVV10 single point with independent-particle optics (50 atoms, 45 k-points, 1 k-point for the optics, 82 empty bands): 22 s on 16 vCPUs (Intel Xeon).", "Together these used 27 vCPU-minutes."]}}